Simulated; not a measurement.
{"formula": "Eu2Si2O7", "space_group": "P2_1/c", "property": "orbital make-up of the electronic states", "method": {"name": "r²SCAN, with Löwdin's projections of the states", "program": "our DFT code", "known_error": "In our tests on 61 crystals, our DFT code and VASP agreed within 0.05 eV on a centre and 1 point on a share nine times in ten, but another choice of orbitals often changes a share by 10 to 60% of itself, and typically moves a centre by 0.1 eV, or by 0.3 for an early metal's d and 0.7 for a metal's p."}, "notes": ["Our DFT code projects the states on free atoms' orbitals, made orthogonal by Löwdin's method, and our own script averages over energy, so counts and shares are approximate.", "A shell's centre is the mean energy of the middle 80% of its filled states, over all its element's atoms, and its marks are the means around their 10% and 90% points. Its count includes its share of the bonds, so a formally empty shell has one too.", "What a shell has below the lowest energy that is counted, as in the 2s bands of N, O and F, is left out, so its count can be short.", "Energies are from the valence-band top, and states are counted down to −12 eV. A shell may have gaps between its marks, so its centre is a mean and needn't be a level. Weight in a distant band can pull a mark far out, and the centre too.", "The shares of the highest filled and the lowest empty state are means over any states that are degenerate with them. Those within 0.3 eV can differ, since a flatter band nearby can outweigh that state.", "The rest of the states lies in shells that aren't named, such as most elements' outer s, or in no orbital, as between the atoms. Most metals' empty p shells aren't projected on, so their neighbours' counts and shares take in part of that weight.", "The d shell of Eu is wide enough to take in part of the neighbours' states, so its weight in the filled states can be too high.", "These states are calculated without spin–orbit coupling, which would split Eu 4f.", "The remaining notes are on the crystal's structure and ground state.", "The measured crystal that matches it was made under high pressure, and may be only metastable at normal pressure.", "A real form can lie above another if it is made at high pressure or temperature. DFT can also misrank two forms, as r²SCAN puts rutile above anatase, and hcp Co above bcc.", "r²SCAN puts Eu's filled 4f levels too high, which narrows the gap of a compound of divalent Eu or closes it, and its volume can be 5% too small. It also binds trivalent Eu too weakly, by about 0.6 eV for each Eu atom beyond its usual error, in our test against measurement.", "Beside the open 4f shell of trivalent Ce, Eu or Yb, the gap in r²SCAN usually opens at the 4f levels, and was 4 to 8 times too narrow in our tests on five oxides.", "r²SCAN can choose the wrong magnetic order, or give one to a crystal that really has none."], "caution": "The crystal's structure or ground state is in some doubt; see the notes after the results.", "structure": {"cell": {"a": 6.585, "b": 6.697, "c": 12.731, "beta": 108.81}, "sites": [["Eu", "4e", 0.0294, 0.106, 0.3624], ["Eu", "4e", 0.3539, 0.175, 0.156], ["Si", "4e", 0.2066, 0.5776, 0.3922], ["Si", "4e", 0.3989, 0.6719, 0.0865], ["O", "4e", 0.0009, 0.7225, 0.3346], ["O", "4e", 0.1578, 0.1069, 0.961], ["O", "4e", 0.2247, 0.0109, 0.5511], ["O", "4e", 0.2956, 0.5095, 0.293], ["O", "4e", 0.3027, 0.6751, 0.6571], ["O", "4e", 0.3705, 0.0853, 0.3417], ["O", "4e", 0.405, 0.7156, 0.4725]], "relaxed_in": "r²SCAN", "starting_structure": "a measured one from the Crystallography Open Database"}, "values": {"filled_shells": {"Eu 5d": {"electrons_per_atom": 1.1, "centre_eV": -3.14, "lower_mark_eV": -5.2, "upper_mark_eV": -1.3}, "Eu 4f": {"electrons_per_atom": 6.2, "centre_eV": -1.08, "lower_mark_eV": -1.9, "upper_mark_eV": -0.5}, "Si 3p": {"electrons_per_atom": 0.9, "centre_eV": -4.31, "lower_mark_eV": -6.2, "upper_mark_eV": -2.4}, "O 2p": {"electrons_per_atom": 5.0, "centre_eV": -2.65, "lower_mark_eV": -5.4, "upper_mark_eV": -0.8}}, "shares_within_0.3_eV_of_the_valence_band_top_percent": {"O 2p": 66, "Eu 4f": 30, "Eu 5d": 2, "the rest": 2}, "shares_within_0.3_eV_of_the_conduction_band_bottom_percent": {"Eu 4f": 84, "O 2p": 13, "Eu 5d": 1, "the rest": 1}, "shares_of_the_highest_filled_state_percent": {"O 2p": 82, "Eu 4f": 14, "Eu 5d": 1, "Si 3p": 1, "the rest": 2}, "shares_of_the_lowest_empty_state_percent": {"Eu 4f": 92, "O 2p": 6, "the rest": 1}, "other_spins_edge_below_the_valence_band_top_eV": 0.24, "other_spins_edge_above_the_conduction_band_bottom_eV": 3.93, "top_and_bottom_have_opposite_spins": false}, "ground_state": {"method": "r²SCAN", "program": "our DFT code", "energy_above_hull_meV_per_atom": 17, "magnetic_order": "ferromagnetic"}, "notes_on_the_results": {"notes": ["The remaining notes are on the crystal's structure and ground state.", "Another structure of this formula, one from the Materials Project in space group Pnma, lies 9 meV per atom below the crystal.", "Its Eu has a moment of about 6 μB, which marks it as trivalent, or nearly so. The real trivalent ion has no moment in its ground state, since its orbital moment, which is left out here, cancels its spin. r²SCAN also puts its one empty majority-spin 4f level at or just above the Fermi level, which closes any real gap or makes it far too narrow."]}, "run_times": {"this_property": ["Our DFT code, r²SCAN single point with density of states (44 atoms, 75 k-points, 405-point k-mesh for the density of states, spin-polarised): 5.1 min on 16 vCPUs (AMD EPYC)."]}}